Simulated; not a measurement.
{"formula": "NbCuSi2", "space_group": "P4/nmm", "property": "optical response and colour of a metal", "method": {"name": "r²SCAN", "program": "dft", "known_error": "In our tests on 21 metals, its reflectance near 633 nm missed the measured one by 4 percentage points in the median, but by 19 to 28 in copper, TiN and AuAl₂, and in an earlier test by 38 in VN."}, "notes": ["The spectrum is that of independent particles, without local fields or spin–orbit coupling. The free electrons' damping isn't calculated, but taken as 0.1 eV. The transitions between bands are smeared by 0.1 eV, and their lifetimes, which would smooth peaks and dips, are left out.", "A reflectance is a flat surface's at normal incidence, and the colour is that of its mirror reflection in daylight. They and ε are means over polarisations. The film is free-standing and has that mean ε, and the sunlight is AM1.5G. The sphere is far smaller than the wavelength, and a value for a range is a mean over photon energy.", "r²SCAN puts the filled d bands of Cu too high, so any transitions from them begin too low, in a true metal by some tenths of an eV.", "The lowest plasmon is taken as the first energy at which ε₁ rises through zero with an ε₂ under 2, or under 5 if that zero is sharp. The strongest peak of energy loss can lie far higher. Over 8 eV ε₁ often grazes zero, so the plasmon can be many eV wide, and another zero could have counted. Its energy hasn't been tested against measurement."], "values": {"unscreened_plasma_energy_of_free_electrons_eV": 2.23, "least_unscreened_plasma_energy_over_polarisations_eV": 2.11, "polarisation_of_plasmon_and_onset": "along c", "lowest_plasmon_eV": 20.38, "interband_onset_eV": null, "reflectance_percent": {"450 nm": 51, "550 nm": 54, "633 nm": 54, "650 nm": 53}, "permittivity_at_633_nm": {"ε1": 19, "ε2": 27}, "interband_ε2": {"0.5 eV": 10, "0.75 eV": 19, "1 eV": 26, "1.25 eV": 24, "1.5 eV": 19, "2 eV": 27, "3 eV": 21, "5 eV": 17}, "colour_CIELAB": {"L*": 78, "a*": 0, "b*": 2, "C*": 2}, "sunlight_absorbed_by_an_opaque_piece_percent": 48, "daylight_through_a_10_nm_film_percent": 16, "width_of_hyperbolic_range_eV": 0.0, "absorption_of_a_small_sphere_in_water_um2_per_um3": {"400 to 700 nm": 8.6, "700 to 1350 nm": 3.1}, "mean_interband_ε2_from_800_to_2500_nm": 21}, "structure": {"origin_choice": 2, "cell": {"a": 3.575, "c": 8.738}, "sites": [["Nb", "2c", 0.25, 0.25, 0.2736], ["Cu", "2a", 0.75, 0.25, 0], ["Si", "2b", 0.75, 0.25, 0.5], ["Si", "2c", 0.25, 0.25, 0.8171]], "relaxed_in": "r²SCAN", "starting_structure": "a calculated one from the Alexandria database"}, "ground_state": {"method": "r²SCAN", "program": "dft", "energy_above_hull_meV_per_atom": 0, "magnetic_order": "none"}, "notes_on_the_results": {"notes": ["The free electrons' plasma energy is 2.23 eV (2.1 across c and 2.5 along c). The plasmon is given for light polarised along c, where the crystal conducts best. That polarisation's ε₁ first rises through zero at 0.41 eV, but with an ε₂ of 16 that is too damped to count as a plasmon. The lowest zero that is sharp, or has little loss, is the plasmon at 20.38 eV.", "Up to 8 eV, the mean ε₂ of the transitions between bands has local peaks of 29 at 1.1 eV and 27 at 2.1 eV. For light polarised along c, the ε₂ of the transitions between bands is already over 1 at 0.3 eV, the lowest energy that is looked at, so no onset is given. A clear window, in which it stays under 1 just above the plasmon, is looked for only where the plasmon lies under 5 eV.", "The absorption of a small sphere of it in water has no strong, clear peak between 0.5 and 5 eV, but rises to 32 μm² per μm³ by 5 eV. The sphere's plasmon needs ε₁ near −3.5 and a small ε₂.", "From 5.47 eV to 6.07 eV, ε₁ is negative for one polarisation and positive for another, and that is the widest of several such stretches. But to count as hyperbolic it has to be larger in size than ε₂ in both, and no such range is 0.05 eV wide. Within that stretch it comes nearest at 5.60 eV, where ε is −2.8 + 15i across c and 0.85 + 11i along c."]}, "run_times": {"this_property": ["r²SCAN single point with independent-particle optics (8 atoms, 576 k-points, 46 empty bands, k·p interpolation between the k-points): 4.9 min on 4 vCPUs (AMD EPYC)."]}}